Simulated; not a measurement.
{"formula": "CaEuH2Br2", "space_group": "P4mm", "property": "magnetocrystalline anisotropy and orbital moments", "method": {"name": "r²SCAN with spin–orbit coupling, in the projected form, by second variation, and then self-consistently", "program": "dft", "known_error": "On insulators of Gd and Eu in our tests, the results that passed our checks missed the measured anisotropy by up to 0.4 meV for each such atom. r²SCAN has no unique form for spins that can tilt. On 60 random magnets with small cells, in the DFT code but with older PAW data and coarser k-meshes, the spin–orbit part in its multicollinear form, which we trust less, differed from the projected form's by a median of 21%, and had the other sign for 6."}, "notes": ["These values belong to the calculated collinear order, which may well not be the real one, and another order would have others.", "The anisotropy field is 2K/M, the magnetic hardness is √(K/μ₀M²), and the bound on the energy product is for a coercivity as large as that field.", "A half-filled f shell has next to no orbital moment, so its own anisotropy is small. In our tests on gadolinium and on compounds of it and of europium, the results that passed our checks missed the measured anisotropy by up to 0.4 meV for each such atom in insulators, in r²SCAN, and by up to 1.8 in metals, in PBEsol. Semilocal functionals put europium's filled f levels too high, so where they come near the Fermi level the miss can be larger. In our tests on its compounds they mostly came so near that no result passed them.", "The anisotropy is for 0 K, and includes the dipolar energy. We haven't tested the orbital moments against measurements.", "The remaining notes are on the crystal's structure and ground state.", "r²SCAN can make the volume of a compound of divalent Eu 5% too small.", "r²SCAN puts europium's filled 4f states too high, so the real gap may be much wider than r²SCAN's.", "r²SCAN can choose the wrong magnetic order, or give one to a crystal that really has none."], "caution": "The crystal's structure or ground state is in some doubt; see the notes after the results.", "values": {"anisotropy_constant_MJ_per_m3": 0.71, "anisotropy_energy_meV_per_magnetic_atom": 0.54, "easy_axis": "c", "direction_is_clear_of_the_known_error": true, "anisotropy_field_T": 2.7, "magnetic_hardness_parameter": 1.41, "bound_on_the_energy_product_kJ_per_m3": 89, "spin_magnetisation_T": 0.67, "orbital_moments_μB": {"spins along c": {"Eu": -0.035}, "spins along a": {"Eu": -0.022}}}, "structure": {"cell": {"a": 3.98, "c": 7.706}, "sites": [["Ca", "1a", 0, 0, 0], ["Eu", "1b", 0.5, 0.5, 0.3433], ["H", "2c", 0.5, 0, 0.1653], ["Br", "1a", 0, 0, 0.5108], ["Br", "1b", 0.5, 0.5, 0.8386]], "relaxed_in": "r²SCAN", "starting_structure": "a calculated one from the Open Quantum Materials Database"}, "ground_state": {"method": "r²SCAN", "program": "dft", "energy_above_hull_meV_per_atom": 11, "magnetic_order": "ferromagnetic", "kind_of_order_is_decided_in_this_method": false}, "notes_on_the_results": {"notes": ["Spin–orbit coupling is added to the collinear state by second variation, and then self-consistently. In r²SCAN the spin moments within atomic spheres are Eu 6.70 μB. Without spin–orbit coupling, and on a rough k-mesh, the gap is about 1.0 eV. With the coupling, the narrowest in the self-consistent runs is 0.69 eV.", "The easy axis is c. Spins at right angles to it, along a, cost 0.54 meV per magnetic atom more, so K = 0.71 MJ/m³.", "In meV per magnetic atom, the energy along a less that along c is made of +0.66 from spin–orbit coupling in second variation, +0.03 from making it self-consistent and −0.15 from the dipolar fields between the atoms (without a sample's shape). Half the change in each element's spin–orbit energy is Ca +0.00, Eu +0.69, H +0.00, Br −0.02. That splits what two elements cause together equally between them, and would add up to the first part if second order were exact.", "Orbital moments are means over a site's atoms, projected on orthogonalised (Löwdin) atomic orbitals, in second variation, and positive where parallel to the atom's spin.", "The dipolar part is summed over the spin density of the run without spin–orbit coupling. It leaves out each atom's field on itself, taking an atom to be all the points that lie nearest to it.", "In its projected form, r²SCAN sees the spin density only along the direction that is being tested, so a tilt of the spins away from that direction has no exchange field.", "The finest k-mesh has 1,024 points, with a smearing of 0.05 eV. The directions are compared by their free energies at that smearing. The PAW data and the cutoff, of 561 eV, are the defaults of the DFT code.", "The remaining notes are on the crystal's structure and ground state.", "The magnetic order is undecided, since the lowest states are too close to rank with confidence."]}, "run_times": {"this_property": ["r²SCAN single point (6 atoms, 128 k-points, spin-polarised): 12 s on 8 vCPUs (Intel Xeon).", "NumPy and SciPy, dipolar sum over the spin density: 3 s on 8 vCPUs (Intel Xeon).", "r²SCAN single point with force-theorem magnetic anisotropy, continued from the converged state, 2 runs (6 atoms, 128 k-points, spin-polarised): 36 s and 84 s (1,024-point k-mesh for the non-self-consistent bands) on 8 vCPUs (Intel Xeon).", "r²SCAN+SOC single point, 2 runs (6 atoms, 1,024 k-points, non-collinear): 76 s to 2.2 min each on 8 vCPUs (Intel Xeon).", "Together these used 46 vCPU-minutes."]}}